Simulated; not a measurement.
{"material": "A free film of layered hexagonal (P6₃/mmc) GaN with (0001) faces, 8 layers of cations thick, at its crystal's own lattice, bare", "series": ["A free film of a compound in the phase layered hexagonal (P6₃/mmc) with (0001) faces, 8 layers of cations thick, at its crystal's own lattice, bare. What changes is the compound.", "A free film of layered hexagonal (P6₃/mmc) GaN with (0001) faces, at its crystal's own lattice, bare. What changes is the thickness."], "method": "Plane-wave PAW DFT in VASP 6.6.1, with static nuclei and a 600 eV cutoff, on a neutral periodic film of Ga8N8 with 14 Å of vacuum and a dipole correction. It was cut from the crystal's r²SCAN+rVV10 structure (indexed on a cell of 3.314, 3.314 and 4.694 Å at 90.0°, 90.0° and 120.0°), with a face of 3.314 × 3.314 Å at 60.0°. Energies are on a 3×6 k-mesh that is shifted off Γ. Levels are on a 6×6 one with Γ, which can miss a band's edge, and so are HSE06's energies, as differences from r²SCAN+rVV10's. One-shot HSE06 is HSE06's energy and levels on r²SCAN+rVV10's orbitals, without self-consistency. There is no vibrational energy, substrate or electrode. The learned potential PET-MAD, with an electrostatic term of ours, relaxed 114 arrangements of a face on 1 cut between the layers of cations, with the inside held, and then 10 whole films. With its steps, r²SCAN+rVV10 relaxed 1 structure. No larger cell was searched, and no other phase unless the film fell into it. Every atom was free, with no symmetry. The other functionals' values are single points on that structure and on its crystal's. By our own marks, a film keeps its phase if at most a twentieth of its middle layers' bonds break, as few are new, and as vectors they lie within 0.28 Å of the crystal's on average. A bond that moves by over 1.2 Å counts as broken.", "known_errors": ["r²SCAN+rVV10's bare surface energies, as means over Wulff shapes, against 17 measured on oxides, nearly all by calorimetry on powders: 28% off on average (our mark is 25%), and 7 are too large in size; the changes between them are 79% off (mark 50%), and 37 of 49 go the right way. This missed our marks. The measurements disagree too: monoclinic ZrO2 has 3.45 J/m² by its heat of solution (Radha et al., 2009), and 1.93 by that of adsorbing water (Drazin and Castro, 2015).", "r²SCAN+rVV10's shifts of the outer atoms, against 18 from diffraction on TiO2, Al2O3, MgO and ZnO: 64% off on average (our mark is 40%), and 12 are too large in size; 16 of 18 have the right sign. This missed our marks.", "The crystals' ionisation energies in HSE06, one-shot or self-consistent, against 9 from photoemission on oxides and GaN: 7% off on average (our mark is 10%), and 3 are too large in size; the changes between them are 71% off (mark 50%), and 24 of 27 go the right way. This missed our marks.", "A search with twice the effort, from another seed, found a lower form, by over 0.02 J/m², in 0 of 40 bare films that keep their phase. The largest gain was 0.00 J/m², or 0% of their mean surface energy.", "The records give the forms so found, but a film with no such start may have missed as much.", "In PBEsol, Quantum ESPRESSO's energies for each area differ from VASP's by 1.1% on average, in 82 of our bare films.", "On average over the 22 of our bare GaN films that had both, one-shot HSE06 differs from self-consistent HSE06 by 0.2% in the energy for each area, +0.15 eV (+2.4%) in the ionisation energy and -0.00 eV (-0.1%) in the gap."], "thickness_at_the_crystal's_density_nm": 1.88, "r²SCAN+rVV10_phase": "Of the 30 bonds that its middle has as cut, it has broken 0, and it has made 0 new. As vectors they lie 0.01 Å from the crystal's. The coordination there is 3.5. So it keeps its phase.", "energies": {"about": "The film's energy over that of its crystal, for the area of its two faces, so it's their mean.", "surface_energy_J_per_m2": {"r²SCAN+rVV10": 0.64, "r²SCAN": 0.408, "PBEsol": 0.398, "LDA": 0.527, "one-shot HSE06": 0.318, "spread_as_percent_of_the_main_value": 50}, "the_compound's_usual_phase": "wurtzite (P6₃mc)", "the_film's_energy_over_that_phase's_crystal_meV_per_cation": {"r²SCAN+rVV10": 586.3, "r²SCAN": 558.7, "PBEsol": 529.8, "LDA": 565.0, "one-shot HSE06": 541.9}, "its_own_crystal's_part_of_that_meV_per_cation": {"r²SCAN+rVV10": 491.3, "r²SCAN": 498.2, "PBEsol": 470.8, "LDA": 486.9, "one-shot HSE06": 494.8}}, "r²SCAN+rVV10_stress": {"about": "The film's stress beyond its crystal's, as the mean of its two faces. It's positive where a face would shrink, and x is along the cell's first axis.", "surface_stress_N_per_m": {"xx": 2.11, "yy": 2.11, "xy": -0.02}}, "levels_eV": {"the_top's_vacuum_over_the_bottom's": {"r²SCAN+rVV10": 0.0, "r²SCAN": 0.0, "PBEsol": 0.0, "LDA": 0.0}, "about_the_edges": "Against the vacuum beside each face. The film's own edges are its last filled and first empty levels, wherever in the film they lie. The crystal's edges are those of the bulk, placed by the mean potential at the middle layers' cations, so they leave out surface states and confinement.", "the_film's_own_edges": {"r²SCAN+rVV10": {"top": {"ionisation_energy": 5.3, "electron_affinity": 3.23}, "bottom": {"ionisation_energy": 5.3, "electron_affinity": 3.23}, "gap": 2.07}, "one-shot HSE06": {"top": {"ionisation_energy": 5.79, "electron_affinity": 2.91}, "bottom": {"ionisation_energy": 5.79, "electron_affinity": 2.91}, "gap": 2.88}}, "the_crystal's_edges": {"r²SCAN+rVV10": {"top": {"ionisation_energy": 5.0, "electron_affinity": 3.16}, "bottom": {"ionisation_energy": 5.0, "electron_affinity": 3.16}, "gap": 1.85}, "one-shot HSE06": {"top": {"ionisation_energy": 5.46, "electron_affinity": 2.84}, "bottom": {"ionisation_energy": 5.47, "electron_affinity": 2.84}, "gap": 2.63}}}, "r²SCAN+rVV10_structure": {"about": "Coordinations are Hoppe's effective ones, with their weighted bond lengths. An anion's charge is Bader's, with its hydrogens'. A face's anions are those down to 1.2 Å under its outer layer of cations.", "space_group_within_0.05_A": "P-3m1", "its_cut_leaves_two_like_faces": true, "the_crystal": {"coordination": 3.5, "bond_A": 1.94, "bader_charge_e": 1.67, "anions": ["2 N on 5 cations at 2.09 Å, -1.67 e"]}, "layers_of_cations_from_the_top": {"coordination": [3.4, 3.5, 3.5, 3.5, 3.5, 3.5, 3.5, 3.4], "bond_A": [1.933, 1.943, 1.94, 1.94, 1.94, 1.94, 1.943, 1.933], "bader_charge_e": [1.62, 1.67, 1.67, 1.67, 1.67, 1.67, 1.67, 1.62]}, "spacings_between_them_A": [2.252, 2.368, 2.339, 2.351, 2.339, 2.369, 2.252], "their_changes_from_the_crystal's_percent": [-4.1, 0.9, -0.3, 0.2, -0.4, 0.9, -4.1], "each_face's_anions_and_any_foreign_ones_inside": {"top": ["1 N on 4 cations at 2.01 Å, -1.61 e"], "bottom": ["1 N on 4 cations at 2.01 Å, -1.61 e"]}, "cell_A": [[3.314, 0.0, 0.0], [1.657, 2.87, 0.0], [0.0, 0.0, 30.4]], "fractional_positions": {"N": "0.3391 0.3301 0.7693; 0.6723 0.6632 0.6929; 0.3389 0.3293 0.6157; 0.6715 0.6621 0.5386; 0.3376 0.3282 0.4614; 0.6699 0.6613 0.3843; 0.3359 0.3279 0.3071; 0.6687 0.6614 0.2307", "Ga": "0.6725 0.6634 0.7676; 0.3391 0.3299 0.6935; 0.6722 0.6626 0.6156; 0.3383 0.3287 0.5387; 0.6709 0.6615 0.4613; 0.3367 0.3279 0.3844; 0.6692 0.6612 0.3065; 0.3354 0.3280 0.2324"}}, "run_times": ["a crystal's r²SCAN+rVV10 relaxation in VASP, with steps from PET-MAD, 2 runs (4 atoms): 391 to 715 s each on 8 vCPUs (AMD EPYC).", "a search of the faces with the learned potential PET-MAD, 2 runs (16 atoms): 55 to 77 s each on 16 vCPUs (Intel Xeon).", "a film's r²SCAN+rVV10 relaxation in VASP, with steps from PET-MAD (16 atoms): 362 s on 16 vCPUs (AMD EPYC).", "a film's single points in VASP, in r²SCAN+rVV10, r²SCAN, PBEsol and the LDA, with Bader's charges by critic2 (16 atoms): 332 s on 16 vCPUs (Intel Xeon).", "a film's one-shot HSE06 single point in VASP, after one in r²SCAN+rVV10 (16 atoms): 436 s on 16 vCPUs (AMD EPYC).", "a crystal's single points in VASP, in r²SCAN+rVV10, r²SCAN, PBEsol and the LDA, with Bader's charges by critic2, 3 runs (4 atoms): 137 to 389 s each on 8 vCPUs (AMD EPYC).", "a crystal's one-shot HSE06 single point in VASP, after one in r²SCAN+rVV10, 3 runs (4 atoms): 320 to 575 s each on 8 vCPUs (AMD EPYC)."]}